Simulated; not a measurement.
{"material": "P-3m1 Ni₂In₃(01-11) on P4/nmm Ta₂Se(001)", "family": "joints between two conductors", "design": {"substrate": "Ta2Se", "film": "Ni2In3", "fit": 1}, "method": "One abrupt interface between two stoichiometric slabs in vacuum, at 0 K, with the film strained to the substrate. Indices are on the axes of each space group's standard setting. Each crystal was relaxed beforehand in r²SCAN+rVV10 in VASP. The learned potential PET-MAD ranked its faces and endings, and with D3 chose the arrangement, and but for magnetic metals and some other magnets set the film's thinning and inner displacements and each slab's far face, which DFT holds as they are. r²SCAN+rVV10 in our DFT code (PAW, 480 eV, dipole correction) relaxed up to 6 Å on each side of the interface, and the same atoms of each slab alone, for up to three pairs of endings. The values are those of the pair with the highest work of separation less the cost of its two cuts, which is the potential's less what the bare slabs gain in DFT.", "check_against_measurements": {"summary": "The works were compared with published values for 30 pairs. The 6 pairs of solid elements, whose values rest on estimated surface energies, were 0.27 J/m² off (root mean square), but the 24 of a metal on a carbide, nitride or boride, mostly measured as liquid drops and then raised by 28% (the median by which the solid metals' calculated surface energies exceed their liquids' measured surface tensions), were 1.3 J/m² too high on average, and their differences hardly beat predicting none (1.15 against 1.26 J/m²). The work functions of 41 faces, nearly all of elements, were 0.31 eV off, and 0.11 eV too low on average. Works between other compounds, and the distance, are unchecked. About a fifth of the library was added after this comparison: most of its magnets, ordered alloys and semimetals, every crystal of over 24 atoms, and those with Pr, Nd or a noble gas.", "properties": {"work of separation": {"bar": "missed, with an error in a change of 1.18 J/m², against a bar of 0.45 and 1.44 for predicting no change", "least_change_taken_as_resolved": "1.45 J/m²"}, "contact potential": {"bar": "missed, with an error in a change of 0.41 eV, against a bar of 0.30 and 0.82 for predicting no change", "least_change_taken_as_resolved": "0.45 eV"}}}, "warnings": ["Nothing tests how far the two crystals would react in time, or whether this interface could be grown. Other faces, endings or oxygen contents can give very different values."], "substrate": {"formula": "Ta2Se", "space_group": "P4/nmm", "lattice_lengths_A": [3.366, 3.366, 9.98], "face": "(001)", "cells_in_the_ending": 1, "outer_planes_before_relaxing": "Se, Ta at 1.2 Å, Ta at 2.8 Å", "on_the_relaxed_bare_face": "each element's outermost atom lies at a depth of 0.0 Å for Se and 1.2 Å for Ta", "bare_work_function_eV": 3.73}, "film": {"formula": "Ni2In3", "space_group": "P-3m1", "lattice_lengths_A": [4.377, 4.377, 5.264], "face": "(01-11)", "cells_in_the_ending": 1, "outer_planes_before_relaxing": "In, Ni at 0.4 Å, In at 1.0 Å, Ni at 1.6 Å", "on_the_relaxed_bare_face": "each element's outermost atom lies at a depth of 0.0 Å for In and 0.4 Å for Ni", "note": "The lattice lengths are the unstrained crystal's, and the bare levels the strained film's.", "bare_work_function_eV": 4.29}, "fit": "3 cells of Ni₂In₃(01-11) on 8 of Ta₂Se(001), with [1-101] along [110], in 90.7 Å² and 156 atoms; the film is strained by +3.8% and +2.5% in the plane and −2.1% along its normal", "values": {"work_of_separation_J_per_m2": 0.7, "shortest_distance_across_A": 2.47, "contact_potential_eV": 0.56}, "standard_errors": {}, "definitions": {"work_of_separation_J_per_m2": "The energy to part the interface into two relaxed slabs, with the film still strained.", "shortest_distance_across_A": "The shortest distance between an atom of the substrate and one of the film.", "contact_potential_eV": "The film's work function less the substrate's, on the bare faces that join."}, "search": ["the learned potential PET-MAD, with D3's dispersion, relaxed 32 placings, and has a work of separation of 0.85 J/m² for this one", "Ta₂Se ends, before relaxing and in one cell of its face, in Se, Ta at 1.2 Å, Ta at 2.8 Å", "Ni₂In₃ ends, before relaxing and in one cell of its face, in In, Ni at 0.4 Å, In at 1.0 Å, Ni at 1.6 Å"], "other_endings": [], "bonding": "shortest distance across 2.47 Å (Ni–Se, the film's atom first); contacts within 1.17 times their covalent radii and 0.7 Å of both atoms' shortest: Ni–Se 2.2 per nm² at 2.47–2.48 Å, In–Ta 1.1 per nm² at 3.21 Å", "structure": {"cell_A": [[6.733, 6.733, 0.0], [-6.733, 6.733, 0.0], [0.0, 0.0, 43.2]], "symbols": "Se Ta Ta Ta Ta Se Se Ta Ta Ta Ta Se Se Ta Ta Ta Ta Se Se Ta Ta Ta Ta Se Se Ta Ta Ta Ta Se Se Ta Ta Ta Ta Se Se Ta Ta Ta Ta Se Se Ta Ta Ta Ta Se Se Ta Ta Ta Ta Se Se Ta Ta Ta Ta Se Se Ta Ta Ta Ta Se Se Ta Ta Ta Ta Se Se Ta Ta Ta Ta Se Se Ta Ta Ta Ta Se Se Ta Ta Ta Ta Se Se Ta Ta Ta Ta Se In Ni In Ni In In Ni In Ni In In Ni In Ni In In Ni In Ni In In Ni In Ni In In Ni In Ni In In Ni In Ni In In Ni In Ni In In Ni In Ni In In Ni In Ni In In Ni In Ni In In Ni In Ni In", "substrate_atoms": 96, "positions_from_the_learned_potential_A": [[-3.37, 5.05, 6.66], [-1.69, 3.36, 7.87], [-3.37, 5.05, 9.47], [-1.68, 3.37, 10.99], [-3.37, 5.05, 12.62], [-1.68, 3.37, 13.83], [-3.37, 5.05, 16.61], [-1.68, 3.37, 17.82], [-3.37, 5.05, 19.45], [-1.69, 3.37, 20.93], [-3.35, 5.07, 22.61], [-1.67, 3.33, 23.71], [-3.37, 8.42, 6.66], [-1.69, 6.73, 7.87], [-3.37, 8.42, 9.47], [-1.68, 6.73, 10.99], [-3.37, 8.42, 12.62], [-1.68, 6.73, 13.83], [-3.37, 8.42, 16.61], [-1.68, 6.73, 17.82], [-3.37, 8.42, 19.45], [-1.68, 6.73, 20.97], [-3.32, 8.42, 22.68], [-1.67, 6.7, 23.92], [-0.0, 1.69, 6.66], [-5.05, 6.73, 7.87], [0.0, 1.68, 9.47], [-5.05, 6.73, 10.99], [0.0, 1.68, 12.62], [-5.05, 6.73, 13.83], [0.0, 1.68, 16.61], [-5.05, 6.73, 17.82], [0.0, 1.68, 19.45], [-5.04, 6.73, 20.96], [0.04, 1.69, 22.53], [-5.07, 6.73, 23.8], [-0.0, 5.05, 6.66], [1.68, 3.36, 7.87], [0.0, 5.05, 9.47], [1.68, 3.37, 10.99], [-0.0, 5.05, 12.62], [1.68, 3.37, 13.83], [-0.0, 5.05, 16.61], [1.68, 3.37, 17.82], [-0.0, 5.05, 19.45], [1.69, 3.37, 20.96], [-0.02, 5.07, 22.56], [1.66, 3.39, 23.8], [-0.0, 8.42, 6.66], [1.68, 6.73, 7.87], [0.0, 8.42, 9.47], [1.68, 6.73, 10.99], [-0.0, 8.42, 12.62], [1.68, 6.73, 13.83], [-0.0, 8.42, 16.61], [1.68, 6.73, 17.82], [-0.0, 8.42, 19.45], [1.68, 6.73, 20.96], [-0.06, 8.42, 22.61], [1.67, 6.74, 23.79], [-0.0, 11.78, 6.66], [1.68, 10.1, 7.87], [0.0, 11.78, 9.47], [1.68, 10.1, 10.99], [-0.0, 11.78, 12.62], [1.68, 10.1, 13.83], [-0.0, 11.78, 16.61], [1.68, 10.1, 17.82], [-0.0, 11.78, 19.45], [1.68, 10.1, 20.96], [-0.01, 11.76, 22.56], [1.68, 10.1, 23.79], [3.36, 5.05, 6.66], [-1.69, 10.1, 7.87], [3.37, 5.05, 9.47], [-1.68, 10.1, 10.99], [3.37, 5.05, 12.62], [-1.68, 10.1, 13.83], [3.37, 5.05, 16.61], [-1.68, 10.1, 17.82], [3.37, 5.05, 19.45], [-1.68, 10.1, 20.97], [3.38, 5.03, 22.6], [-1.67, 10.15, 23.92], [3.36, 8.42, 6.66], [5.05, 6.73, 7.87], [3.37, 8.42, 9.47], [5.05, 6.73, 10.99], [3.37, 8.42, 12.62], [5.05, 6.73, 13.83], [3.37, 8.42, 16.61], [5.05, 6.73, 17.82], [3.37, 8.42, 19.45], [5.05, 6.73, 20.92], [3.34, 8.42, 22.55], [5.07, 6.77, 23.69], [2.61, 3.98, 36.54], [1.15, 6.22, 36.13], [-0.33, 3.98, 35.97], [-1.57, 10.71, 35.23], [3.49, 6.22, 34.89], [0.51, 6.23, 33.66], [5.59, 6.23, 33.33], [-2.56, 10.71, 32.81], [2.8, 6.23, 32.22], [1.1, 3.98, 31.88], [4.95, 6.21, 30.73], [3.26, 3.98, 30.37], [1.87, 6.22, 29.8], [0.47, 3.98, 29.28], [-1.23, 10.72, 28.88], [2.59, 3.91, 27.75], [0.9, 6.23, 27.39], [-0.38, 8.47, 26.74], [-1.78, 10.67, 26.3], [3.42, 6.18, 26.23], [-4.12, 6.22, 36.54], [1.15, 1.74, 36.13], [-0.33, 12.96, 35.97], [-1.57, 6.22, 35.23], [-3.24, 8.47, 34.89], [0.51, 1.74, 33.66], [-1.14, 8.47, 33.33], [-2.56, 6.23, 32.81], [-3.93, 8.47, 32.22], [-5.63, 6.23, 31.88], [-1.78, 8.47, 30.71], [-3.47, 6.23, 30.37], [-4.9, 8.47, 29.83], [0.46, 12.96, 29.28], [-1.23, 6.22, 28.88], [-4.14, 6.29, 27.77], [0.86, 1.74, 27.4], [-0.31, 4.0, 26.68], [-1.78, 6.26, 26.3], [-3.47, 8.46, 26.0], [2.61, 8.47, 36.54], [1.15, 10.71, 36.13], [-0.33, 8.47, 35.97], [-1.57, 1.74, 35.23], [-3.24, 3.98, 34.89], [0.51, 10.72, 33.66], [-1.14, 3.98, 33.33], [4.17, 8.47, 32.81], [-3.93, 3.98, 32.22], [1.1, 8.47, 31.88], [-1.79, 4.0, 30.72], [3.25, 8.47, 30.36], [1.86, 10.72, 29.8], [0.48, 8.47, 29.28], [-1.23, 1.74, 28.93], [2.57, 8.47, 27.7], [0.89, 10.72, 27.39], [-0.31, 12.94, 26.67], [4.96, 8.48, 26.41], [-3.32, 4.04, 26.23]], "relaxed_positions_A": [[-3.37, 5.05, 6.66], [-1.69, 3.36, 7.87], [-3.37, 5.05, 9.47], [-1.68, 3.37, 10.99], [-3.37, 5.05, 12.62], [-1.68, 3.37, 13.83], [-3.37, 5.05, 16.61], [-1.68, 3.37, 17.82], [-3.37, 5.05, 19.45], [-1.68, 3.37, 20.94], [-3.35, 5.06, 22.63], [-1.67, 3.33, 23.74], [-3.37, 8.42, 6.66], [-1.69, 6.73, 7.87], [-3.37, 8.42, 9.47], [-1.68, 6.73, 10.99], [-3.37, 8.42, 12.62], [-1.68, 6.73, 13.83], [-3.37, 8.42, 16.61], [-1.68, 6.73, 17.82], [-3.37, 8.42, 19.45], [-1.69, 6.74, 20.96], [-3.33, 8.42, 22.75], [-1.68, 6.68, 23.94], [-0.0, 1.69, 6.66], [-5.05, 6.73, 7.87], [0.0, 1.68, 9.47], [-5.05, 6.73, 10.99], [0.0, 1.68, 12.62], [-5.05, 6.73, 13.83], [0.0, 1.68, 16.61], [-5.05, 6.73, 17.82], [0.0, 1.68, 19.45], [-5.04, 6.73, 20.96], [0.05, 1.68, 22.55], [-5.06, 6.71, 23.82], [-0.0, 5.05, 6.66], [1.68, 3.36, 7.87], [0.0, 5.05, 9.47], [1.68, 3.37, 10.99], [0.0, 5.05, 12.62], [1.68, 3.37, 13.83], [0.0, 5.05, 16.61], [1.68, 3.37, 17.82], [0.0, 5.05, 19.45], [1.7, 3.37, 20.96], [-0.03, 5.07, 22.56], [1.67, 3.39, 23.81], [-0.0, 8.42, 6.66], [1.68, 6.73, 7.87], [0.0, 8.42, 9.47], [1.68, 6.73, 10.99], [0.0, 8.42, 12.62], [1.68, 6.73, 13.83], [0.0, 8.42, 16.61], [1.68, 6.73, 17.82], [0.0, 8.42, 19.45], [1.68, 6.73, 20.96], [-0.08, 8.42, 22.61], [1.66, 6.74, 23.79], [-0.0, 11.78, 6.66], [1.68, 10.1, 7.87], [0.0, 11.78, 9.47], [1.68, 10.1, 10.99], [0.0, 11.78, 12.62], [1.68, 10.1, 13.83], [0.0, 11.78, 16.61], [1.68, 10.1, 17.82], [0.0, 11.78, 19.45], [1.68, 10.1, 20.96], [-0.02, 11.76, 22.56], [1.67, 10.1, 23.79], [3.36, 5.05, 6.66], [-1.69, 10.1, 7.87], [3.37, 5.05, 9.47], [-1.68, 10.1, 10.99], [3.37, 5.05, 12.62], [-1.68, 10.1, 13.83], [3.37, 5.05, 16.61], [-1.68, 10.1, 17.82], [3.37, 5.05, 19.45], [-1.69, 10.1, 20.96], [3.38, 5.04, 22.62], [-1.68, 10.16, 23.94], [3.36, 8.42, 6.66], [5.05, 6.73, 7.87], [3.37, 8.42, 9.47], [5.05, 6.73, 10.99], [3.37, 8.42, 12.62], [5.05, 6.73, 13.83], [3.37, 8.42, 16.61], [5.05, 6.73, 17.82], [3.37, 8.42, 19.45], [5.05, 6.73, 20.93], [3.34, 8.42, 22.57], [5.07, 6.77, 23.72], [2.59, 3.98, 36.62], [1.13, 6.22, 36.21], [-0.35, 3.97, 36.05], [-1.59, 10.71, 35.31], [3.47, 6.22, 34.97], [0.49, 6.22, 33.74], [5.58, 6.22, 33.41], [-2.58, 10.71, 32.89], [2.79, 6.22, 32.3], [1.08, 3.98, 31.96], [4.95, 6.2, 30.8], [3.25, 3.97, 30.44], [1.88, 6.21, 29.86], [0.49, 3.98, 29.35], [-1.21, 10.71, 28.93], [2.6, 3.87, 27.78], [0.94, 6.21, 27.46], [-0.37, 8.46, 26.79], [-1.76, 10.69, 26.36], [3.43, 6.16, 26.29], [-4.14, 6.22, 36.62], [1.13, 1.73, 36.21], [-0.35, 12.95, 36.05], [-1.59, 6.22, 35.31], [-3.26, 8.46, 34.97], [0.49, 1.73, 33.74], [-1.16, 8.47, 33.41], [-2.58, 6.22, 32.89], [-3.95, 8.47, 32.3], [-5.65, 6.22, 31.96], [-1.78, 8.47, 30.79], [-3.48, 6.23, 30.44], [-4.89, 8.47, 29.89], [0.48, 12.95, 29.35], [-1.21, 6.22, 28.94], [-4.13, 6.32, 27.79], [0.9, 1.73, 27.47], [-0.31, 3.98, 26.75], [-1.75, 6.24, 26.37], [-3.43, 8.45, 25.96], [2.59, 8.46, 36.62], [1.13, 10.71, 36.21], [-0.35, 8.46, 36.05], [-1.59, 1.73, 35.31], [-3.26, 3.97, 34.97], [0.49, 10.71, 33.74], [-1.16, 3.98, 33.41], [4.15, 8.47, 32.89], [-3.95, 3.98, 32.3], [1.08, 8.47, 31.96], [-1.78, 4.0, 30.8], [3.24, 8.47, 30.44], [1.87, 10.72, 29.86], [0.5, 8.47, 29.34], [-1.2, 1.73, 29.0], [2.57, 8.48, 27.76], [0.94, 10.72, 27.46], [-0.3, 12.95, 26.74], [4.95, 8.47, 26.52], [-3.31, 4.05, 26.27]], "largest_force_eV_per_A": 0.039}, "run_times": ["structure search with the learned potential PET-MAD and D3 (156 atoms): 186 s on 16 vCPUs (AMD EPYC).", "r²SCAN+rVV10 relaxation of a slab in our DFT code, 3 runs (60 to 156 atoms): 77 to 1,004 s each on 16 vCPUs (Intel Xeon).", "r²SCAN+rVV10 single point of a slab in our DFT code (156 atoms): 273 s on 60 vCPUs (AMD EPYC).", "r²SCAN+rVV10 single point of a slab in our DFT code, 2 runs (60 to 96 atoms): 217 to 248 s each on 16 vCPUs (Intel Xeon)."]}